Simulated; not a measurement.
{"material": "amorphous SiO₂/largely crystalline HfO₂ with an oxide layer of Nd, at 3.6×10¹⁴ cations/cm²", "family": "thinner and thicker dipole layers between amorphous silica and largely crystalline hafnia", "design": {"dopant": "Nd", "codopant": null, "share": 50, "cations": 4}, "added_cations_1e14_per_cm2": {"Nd": 3.63}, "method": "Learned potentials made this structure. NEP89 quenched the two films, and PET-MAD relaxed them, and then, with every mass set to 25 u, melted the middle of the stack at 5000 K, held it at 3200 K for 4.5 ps, cooled it to 1400 K in 9 ps and then to 100 K, and relaxed it. r²SCAN in our DFT code at 500 eV (PAW, Γ point, dipole correction) then relaxed it for up to 12 steps, towards 0.12 eV/Å. Atoms tagged 0 stayed where the potentials put them, and those tagged 2 moved as one body. The undoped stacks' and crystalline oxides' values were calculated beforehand in our DFT code, with the same PAW files. A threshold shift is the vacuum step of a blank, which is the same stack with a layer of HfO₂, less this stack's. The learned potential is poor for open 4f shells, so it melted La in place of Nd, and only the DFT relaxation tells the two apart. There Nd is trivalent, with its 4f electrons held in the core, so their levels are left out of the gap. The blank's layer has as many cations as this one. What HSE06 adds to the blank is taken from a blank with eight. No cell was tested for whether bonds still join the silica to the hafnia.", "check_against_measurements": "At this dose the method failed its check. With La, Al and Y, mean shifts from the blank were 0.165 V off, where predicting no shift gives 0.166, though the three came out in the measured order. From the stack with no layer, which wasn't the check's zero, they were 0.05 V off. The measured values were interpolated or scaled from other doses, and the other elements and quantities are unchecked at this one. No measured shift was compared for Nd.", "limits": "There is no silicon channel, gate metal or fixed charge, and the layer was put at the interface by hand. The potentials have no explicit long-range electrostatics. PET-MAD's energies favour large dipoles more than r²SCAN's do, so it probably exaggerates differences between layers. The slab's free faces can set its gap. The melt's height is fixed by an assumed volume for each oxide, which the added thickness mostly repeats.", "note": "This is one small glass. Its step scatters from glass to glass by 0.6 to 1.2 V, depending on the layer, so only the mean of many is a prediction. A state's shares are as our DFT code divides it among the atoms, and another division would give other shares.", "caution": "Some of these results are doubtful; see the notes after them.", "zero_of_the_shifts": "The blank only adds HfO₂ to HfO₂, which should shift nothing, yet its vacuum step lies 0.21 ± 0.05 V from that of the stack with no layer, for an unknown cause. So the zero of these shifts is unsure by about that much, and those from the blank were mostly more negative than the measured ones.", "threshold_shift_of_all_cells_V": {"mean": -0.3, "standard_error": 0.073, "cells": 127, "mean_from_the_stack_with_no_layer": -0.086}, "r2SCAN": {"vacuum_step_hafnia_less_silica_eV": -1.689, "slab_gap_eV": 4.181, "highest_filled_state_shares": {"Si": 0.03, "O": 0.96, "Hf": 0.0, "Nd": 0.01}, "lowest_empty_state_shares": {"Si": 0.0, "O": 0.4, "Hf": 0.6, "Nd": 0.01}, "threshold_shift_V": -0.055, "largest_force_left_eV_per_angstrom": 0.121, "dopants": {"Nd": {"effective_coordination_number": 5.2, "oxygen_bond_angstrom": 2.38, "share_of_its_oxygens_on_Si": 0.58, "share_of_its_oxygens_on_Hf": 0.74}}, "Si_O_Si_bridges": 41, "oxygens_on_one_Si": 14, "O_O_bonds": 0}, "structure_from_the_learned_potentials": {"cell_angstrom": [10.5, 10.5, 28.0], "elements": "Si O O O O O O Si O Si O O Si O Si Si O O O O O O O Si O Si Si Si O Si O O Si O Si O O O Si Si O O O O O O Si Si O O O O O O Si Si O O O O O Si Si O O O O Si O Si O Si O Hf Hf O Hf Hf Hf O O Hf Hf O O Hf Hf O Hf O O O O O O O Hf O Hf Hf O O O Hf O O O O O O Hf O O Hf O O O Hf O O O Hf O O O Hf O Hf O O O O O O O Hf Hf O Hf Hf O O O O O O O Nd O O Nd O Nd Nd", "tags": "0001010101010001011001101010100111000001011010011110001100101100101111101222212122212212112121222111122122112211111112222221122111212121122121111111111111", "positions_angstrom": [[4.192, 7.309, 6.276], [10.113, 2.678, 6.952], [5.676, 0.878, 5.154], [3.81, 4.8, 12.172], [7.445, 2.252, 6.66], [4.51, 8.512, 14.979], [2.158, 2.069, 6.43], [8.736, 5.637, 14.126], [2.629, 6.923, 6.048], [1.829, 2.04, 12.551], [1.363, 6.406, 8.377], [1.7, 8.774, 9.978], [7.486, 5.762, 8.61], [6.693, 7.176, 8.497], [5.198, 10.013, 5.973], [8.543, 0.297, 9.793], [8.448, 8.192, 6.41], [7.806, 5.162, 10.072], [9.452, 7.003, 14.61], [10.499, 6.681, 6.009], [5.989, 3.708, 5.286], [3.851, 3.228, 10.039], [10.184, 7.562, 10.223], [3.377, 1.341, 7.226], [0.375, 8.977, 12.341], [1.363, 6.176, 6.749], [1.314, 9.663, 13.448], [5.959, 2.256, 6.036], [7.635, 5.464, 15.313], [1.162, 3.162, 7.112], [6.44, 9.789, 6.994], [7.941, 5.536, 12.689], [1.251, 7.139, 9.794], [9.993, 10.408, 10.409], [8.837, 1.728, 7.257], [5.156, 6.067, 5.917], [8.263, 9.516, 8.812], [6.666, 4.734, 7.656], [5.213, 7.354, 9.114], [0.862, 4.289, 14.203], [4.788, 8.552, 5.37], [6.104, 1.931, 13.043], [4.803, 5.776, 9.736], [4.737, 2.256, 7.136], [7.521, 0.638, 11.012], [1.644, 3.34, 8.668], [6.424, 5.077, 6.062], [7.564, 1.612, 12.344], [2.567, 2.12, 17.87], [4.564, 6.97, 18.719], [1.216, 3.504, 12.822], [8.926, 6.031, 7.927], [8.643, 1.626, 8.864], [3.774, 10.405, 6.642], [4.516, 4.536, 10.726], [7.558, 4.48, 11.502], [4.245, 7.67, 7.874], [7.83, 5.786, 5.562], [4.969, 8.202, 10.442], [1.404, 4.589, 6.426], [1.497, 5.74, 14.472], [0.245, 9.031, 10.73], [8.938, 6.659, 6.416], [8.978, 0.225, 6.644], [1.038, 0.838, 13.408], [2.813, 1.052, 8.724], [2.089, 6.39, 10.917], [2.513, 2.373, 9.64], [1.755, 1.823, 10.956], [6.084, 5.399, 15.739], [5.956, 4.098, 11.476], [8.029, 9.513, 7.202], [7.883, 6.628, 18.335], [9.597, 1.481, 22.419], [4.349, 9.314, 21.318], [0.851, 7.875, 22.843], [6.098, 1.479, 22.42], [1.046, 3.434, 17.301], [9.597, 6.73, 22.418], [5.817, 6.774, 16.555], [2.599, 8.198, 21.026], [7.847, 9.317, 21.322], [2.599, 6.727, 22.415], [1.173, 3.111, 15.308], [0.845, 5.435, 22.785], [0.848, 4.064, 21.317], [9.906, 6.134, 18.672], [7.843, 5.437, 22.792], [2.576, 0.229, 18.62], [0.988, 9.594, 19.144], [7.849, 2.629, 22.845], [9.406, 3.153, 16.86], [6.099, 2.95, 21.03], [5.199, 5.095, 14.464], [7.85, 7.878, 22.846], [4.348, 7.876, 22.844], [7.847, 4.067, 21.32], [1.08, 6.803, 19.319], [9.618, 10.128, 18.486], [6.216, 0.06, 18.714], [7.887, 9.273, 19.196], [2.598, 2.947, 21.025], [4.346, 2.626, 22.844], [4.312, 8.314, 16.944], [7.843, 0.188, 22.794], [9.586, 0.228, 20.834], [3.167, 10.07, 16.813], [10.028, 7.905, 17.4], [0.851, 2.626, 22.843], [2.594, 0.223, 20.833], [2.801, 6.014, 18.73], [0.227, 5.463, 16.943], [7.776, 4.181, 19.237], [4.298, 3.141, 17.372], [3.354, 1.983, 13.056], [5.976, 4.378, 17.019], [8.226, 3.045, 11.822], [0.849, 9.314, 21.317], [9.597, 8.202, 21.03], [6.094, 0.227, 20.834], [0.845, 0.185, 22.787], [4.348, 4.065, 21.317], [2.595, 5.473, 20.832], [9.031, 10.213, 16.58], [4.436, 4.353, 19.178], [6.098, 6.727, 22.419], [6.092, 5.476, 20.832], [6.184, 5.65, 18.715], [6.041, 9.507, 17.027], [2.519, 7.28, 16.993], [4.349, 0.184, 22.79], [2.73, 4.586, 17.298], [6.099, 8.2, 21.03], [0.18, 1.421, 18.23], [9.586, 5.477, 20.833], [4.767, 3.386, 13.468], [9.075, 2.743, 18.723], [9.598, 2.951, 21.03], [2.598, 1.478, 22.417], [0.799, 7.168, 15.85], [4.348, 5.434, 22.788], [0.364, 4.091, 19.137], [5.17, 1.618, 18.187], [7.959, 1.18, 18.657], [8.446, 0.96, 13.503], [0.966, 9.048, 14.892], [9.725, 4.362, 14.155], [4.212, 0.19, 14.724], [2.868, 9.515, 13.048], [4.469, 2.637, 15.383], [3.633, 7.412, 12.132], [4.285, 9.649, 19.156], [7.918, 8.106, 16.39], [9.712, 1.396, 15.231]]}, "structure_after_r2SCAN": {"cell_angstrom": [10.5, 10.5, 28.0], "elements": "Si O O O O O O Si O Si O O Si O Si Si O O O O O O O Si O Si Si Si O Si O O Si O Si O O O Si Si O O O O O O Si Si O O O O O O Si Si O O O O O Si Si O O O O Si O Si O Si O Hf Hf O Hf Hf Hf O O Hf Hf O O Hf Hf O Hf O O O O O O O Hf O Hf Hf O O O Hf O O O O O O Hf O O Hf O O O Hf O O O Hf O O O Hf O Hf O O O O O O O Hf Hf O Hf Hf O O O O O O O Nd O O Nd O Nd Nd", "tags": "0001010101010001011001101010100111000001011010011110001100101100101111101222212122212212112121222111122122112211111112222221122111212121122121111111111111", "positions_angstrom": [[4.192, 7.309, 6.276], [10.113, 2.678, 6.952], [5.676, 0.878, 5.154], [3.864, 4.92, 12.127], [7.445, 2.252, 6.66], [4.703, 8.516, 14.554], [2.158, 2.069, 6.43], [8.9, 5.842, 13.882], [2.629, 6.923, 6.048], [1.901, 2.171, 12.449], [1.363, 6.406, 8.377], [1.638, 8.881, 9.724], [7.486, 5.762, 8.61], [6.693, 7.176, 8.497], [5.198, 10.013, 5.973], [8.541, 0.298, 9.779], [8.448, 8.192, 6.41], [7.85, 5.116, 10.021], [9.571, 7.234, 14.372], [10.499, 6.681, 6.009], [5.989, 3.708, 5.286], [3.839, 3.254, 10.061], [10.262, 7.567, 10.298], [3.377, 1.341, 7.226], [0.575, 9.1, 12.241], [1.363, 6.176, 6.749], [1.481, 9.864, 13.306], [5.959, 2.256, 6.036], [7.906, 5.525, 15.12], [1.162, 3.162, 7.112], [6.44, 9.789, 6.994], [7.971, 5.679, 12.536], [1.322, 7.221, 9.758], [9.977, 10.441, 10.407], [8.837, 1.728, 7.257], [5.156, 6.067, 5.917], [8.263, 9.516, 8.812], [6.666, 4.734, 7.656], [5.213, 7.354, 9.114], [1.064, 4.543, 13.839], [4.788, 8.552, 5.37], [6.079, 1.867, 12.923], [4.835, 5.749, 9.618], [4.737, 2.256, 7.136], [7.518, 0.64, 10.995], [1.644, 3.34, 8.668], [6.424, 5.077, 6.062], [7.584, 1.625, 12.304], [2.719, 2.259, 17.47], [4.831, 7.096, 18.336], [1.363, 3.69, 12.484], [8.926, 6.031, 7.927], [8.643, 1.626, 8.864], [3.774, 10.405, 6.642], [4.512, 4.598, 10.672], [7.575, 4.515, 11.462], [4.245, 7.67, 7.874], [7.83, 5.786, 5.562], [5.014, 8.146, 10.484], [1.404, 4.589, 6.426], [1.718, 5.996, 14.12], [0.296, 9.09, 10.649], [8.938, 6.659, 6.416], [8.978, 0.225, 6.644], [1.084, 1.011, 13.333], [2.813, 1.052, 8.724], [2.254, 6.61, 10.881], [2.529, 2.377, 9.62], [1.79, 1.758, 10.907], [6.346, 5.503, 15.478], [5.969, 4.125, 11.426], [8.029, 9.513, 7.202], [8.139, 6.822, 18.039], [9.904, 1.627, 22.055], [4.656, 9.461, 20.954], [1.158, 8.022, 22.479], [6.405, 1.626, 22.056], [1.278, 3.622, 16.934], [9.904, 6.877, 22.054], [6.11, 6.924, 16.213], [2.906, 8.344, 20.662], [8.154, 9.464, 20.958], [2.906, 6.874, 22.051], [1.371, 3.369, 14.946], [1.152, 5.581, 22.421], [1.155, 4.21, 20.953], [10.164, 6.289, 18.375], [8.15, 5.583, 22.428], [3.046, 0.402, 18.248], [1.353, 9.842, 18.756], [8.156, 2.776, 22.481], [9.595, 3.414, 16.504], [6.406, 3.096, 20.666], [5.428, 5.192, 14.234], [8.157, 8.025, 22.482], [4.655, 8.022, 22.48], [8.154, 4.213, 20.956], [1.348, 6.959, 18.998], [9.961, 10.224, 18.083], [6.477, 0.186, 18.334], [8.168, 9.47, 18.819], [2.906, 3.094, 20.661], [4.653, 2.773, 22.48], [4.575, 8.421, 16.528], [8.15, 0.334, 22.43], [9.893, 0.374, 20.47], [3.53, 10.232, 16.416], [10.281, 8.11, 17.157], [1.158, 2.772, 22.479], [2.901, 0.37, 20.469], [3.065, 6.174, 18.388], [0.474, 5.658, 16.631], [8.07, 4.373, 18.886], [4.502, 3.246, 17.159], [3.404, 2.117, 13.014], [6.192, 4.494, 16.753], [8.219, 3.086, 11.849], [1.156, 9.46, 20.953], [9.904, 8.348, 20.666], [6.401, 0.373, 20.47], [1.152, 0.331, 22.423], [4.655, 4.211, 20.953], [2.902, 5.619, 20.468], [9.262, 10.304, 16.224], [4.706, 4.504, 18.862], [6.406, 6.874, 22.055], [6.399, 5.622, 20.468], [6.464, 5.808, 18.391], [6.291, 9.695, 16.592], [2.766, 7.436, 16.659], [4.656, 0.331, 22.426], [3.002, 4.724, 16.976], [6.406, 8.347, 20.666], [0.297, 1.571, 17.699], [9.893, 5.623, 20.469], [4.871, 3.473, 13.338], [9.297, 2.886, 18.332], [9.905, 3.098, 20.666], [2.906, 1.624, 22.053], [1.021, 7.365, 15.582], [4.655, 5.58, 22.424], [0.635, 4.229, 18.784], [5.082, 1.632, 18.138], [8.07, 1.415, 18.176], [8.446, 1.016, 13.488], [1.195, 9.232, 14.751], [9.949, 4.639, 13.795], [4.546, 0.316, 14.341], [3.025, 9.757, 12.878], [4.745, 2.67, 15.225], [3.761, 7.478, 12.265], [4.62, 9.67, 18.803], [8.165, 8.253, 16.139], [9.88, 1.586, 15.047]]}, "notes_on_the_results": {"known_limit": "Where our DFT code holds a lanthanide's 4f shell in the core, it uses pslibrary's PAW files with an added f projector. That projector was set by agreement with VASP, so a repeat in VASP isn't wholly independent. "}, "run_times": ["melt and quench of 2 cells with the learned potential PET-MAD, 64 runs (154 atoms): 2,499 to 5,071 s each on 4 vCPUs (AMD EPYC, Intel Xeon).", "r²SCAN relaxation in our DFT code, 127 runs (154 atoms): 107 to 627 s each on 16 vCPUs (AMD EPYC, Intel Xeon).", "HSE06 single point in our DFT code, 4 runs (154 atoms): 523 to 857 s each on 16 vCPUs (AMD EPYC, Intel Xeon)."]}